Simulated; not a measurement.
{"material": "amorphous Ti₅₃Ga₃₀Si₁₇ oxide", "nominal_atomic_percent": {"Ga": 10.53, "O": 64.91, "Si": 5.96, "Ti": 18.6}, "how_its_cells_were_made": "The learned potential PET-MAD-S 1.6 cooled 6 melts of about 98 atoms (starting temperature 3100 to 3600 K) at 68 to 78 K/ps, with its pressure corrected to DFT's, to 45% of their starting temperature, and then to 300 K in a few ps. VASP, in r²SCAN+rVV10 without spin, then relaxed each glass's atoms and volume at 0 K. Springs kept the hot anions from pairing. So fast a quench leaves more disorder than a real glass has, and the composition may really crystallise or unmix.", "cell": "Number 5 of 6. One cell's values scatter about the glass's.", "atoms_in_the_cell": {"Ga": 12, "O": 66, "Si": 5, "Ti": 19}, "structure": {"method": "A learned potential's quench, last relaxed in r²SCAN+rVV10 by our DFT code.", "cubic_cell_side_angstrom": 10.773, "positions_angstrom": {"Ga": [[8.61, 10.29, 4.34], [5.77, 1.08, 8.7], [6.49, 2.17, 2.98], [9.62, 2.91, 2.12], [0.95, 9.33, 6.64], [10.06, 7.49, 4.67], [4.95, 2.74, 5.73], [4.7, 6.27, 6.6], [6.79, 8.29, 5.9], [4.97, 9.09, 10.61], [4.13, 3.72, 1.46], [5.09, 6.05, 10.03]], "O": [[8.69, 4.16, 1.05], [0.95, 3.6, 10.44], [4.98, 2.55, 7.58], [5.71, 2.6, 9.86], [3.02, 4.99, 2.2], [10.15, 10.6, 3.47], [10.32, 5.59, 9.09], [7.46, 1.08, 7.97], [6.47, 6.35, 5.68], [1.97, 0.48, 3.18], [10.0, 7.24, 2.8], [8.24, 6.91, 8.82], [2.42, 4.24, 8.07], [10.03, 5.78, 5.26], [9.72, 0.84, 8.69], [6.03, 10.66, 10.17], [8.12, 3.28, 6.59], [4.0, 9.6, 4.02], [1.48, 6.5, 0.84], [1.52, 4.46, 4.66], [3.3, 9.56, 10.24], [1.01, 9.1, 1.78], [10.32, 4.52, 2.93], [4.37, 10.75, 7.93], [5.27, 0.8, 2.84], [9.61, 10.47, 0.61], [0.25, 1.94, 1.62], [7.85, 8.94, 10.44], [8.54, 8.52, 5.08], [8.38, 0.91, 5.53], [5.83, 9.28, 1.43], [8.31, 3.6, 9.45], [0.52, 7.62, 7.32], [1.32, 10.24, 8.29], [2.99, 1.95, 9.5], [4.11, 1.06, 5.39], [7.62, 5.69, 3.31], [1.28, 0.39, 10.65], [10.57, 3.05, 7.8], [6.24, 9.99, 5.2], [9.26, 6.59, 0.57], [6.16, 7.84, 3.67], [7.3, 9.07, 7.63], [0.29, 8.37, 10.12], [7.55, 10.29, 2.77], [5.77, 7.81, 9.46], [9.92, 3.1, 4.96], [3.15, 2.17, 1.51], [4.15, 6.99, 0.57], [9.52, 9.21, 8.53], [4.99, 8.2, 6.6], [3.83, 3.03, 3.86], [4.79, 5.47, 8.28], [0.88, 8.38, 4.8], [4.27, 4.47, 5.88], [7.62, 1.54, 0.78], [3.24, 6.64, 5.34], [4.05, 4.42, 10.49], [10.2, 10.26, 6.29], [2.85, 7.45, 2.85], [5.93, 3.44, 1.75], [6.56, 2.73, 4.78], [6.76, 5.33, 10.53], [2.72, 9.42, 6.12], [8.33, 2.33, 3.31], [5.01, 5.47, 3.57]], "Si": [[7.31, 8.26, 9.07], [2.95, 6.5, 1.55], [6.28, 6.27, 4.03], [10.69, 4.47, 4.59], [8.31, 2.51, 5.1]], "Ti": [[1.78, 2.13, 0.31], [0.46, 0.06, 2.18], [10.52, 10.32, 9.81], [8.8, 10.51, 7.39], [2.79, 0.05, 9.12], [4.45, 10.03, 6.13], [5.75, 9.6, 3.25], [7.48, 10.39, 0.77], [3.56, 1.2, 3.55], [2.7, 8.19, 4.49], [6.99, 3.13, 0.16], [10.28, 7.46, 8.7], [3.32, 4.86, 4.31], [8.79, 2.54, 8.05], [0.75, 4.18, 8.75], [3.99, 3.64, 8.75], [9.04, 5.73, 2.24], [8.53, 5.42, 10.07], [0.2, 7.72, 1.12]]}}, "density": {"method": "The volume that VASP's r²SCAN+rVV10 gave after the learned potential's quench.", "known_error": "It was 4% from the measured density (root mean square) in 45 oxide glasses and dense films.", "g_per_cm3": 3.91}, "thermal_conductivity": {"method": "Calculated by the harmonic theory of Allen and Feldman, in r²SCAN+rVV10 without spin, by our plane-wave PAW DFT code. That relaxed the cell's atoms again at its volume, to 0.003 eV/Å, and found its force constants by perturbation theory, at 500 eV and Γ. They were interpolated to 4×4×4 wavevectors, with the long-ranged forces of the Born charges. A mode's diffusivity sums its couplings to the others by the heat flux, and we gave that sum's delta function a Gaussian's standard deviation of 1.2 meV, which is four spacings of the lower half of the modes. The modes have Bose–Einstein statistics, and the structure is frozen at every temperature. Anharmonicity, the long free paths of sound waves, any electrons' heat and a film's interfaces are left out.", "known_error": "It usually reads low, and it failed its check on films. For about 55 bulk oxide glasses at room temperature, it gave a median 0.8 of the measured value, and 0.65 to 1.1 for eight in ten. About a quarter of those were measured as diffusivities, which we multiplied by our own heat capacities. For 19 oxide and nitride films the median was 0.8 too, but that range was 0.5 to 1.6, and it predicted the changes between one laboratory's films no better than assuming none. In–Zn and In–Ga–Zn oxides read 0.45 to 0.75, and no oxide of Hf or Zr could be checked. Other temperatures are nearly unchecked, and the cold values can be much lower still, as Si₃N₄'s was at 100 K.", "at_300_k_w_per_m_k": 0.984, "along_x_y_and_z_at_300_k_w_per_m_k": [0.988, 1.04, 0.92], "by_temperature_w_per_m_k": {"100 K": 0.478, "150 K": 0.672, "200 K": 0.811, "250 K": 0.911, "300 K": 0.984, "400 K": 1.08, "500 K": 1.13, "600 K": 1.17}}, "dielectric_response": {"method": "Perturbation theory in r²SCAN+rVV10 by our DFT code, on a shifted 2×2×2 mesh, with the ions' part from the harmonic modes at Γ. One soft mode can dominate that part in a cell.", "known_error": "These weren't themselves checked against measurements. In 356 oxide cells both constants were a median 2% above those of a method in VASP, whose static constant erred by about 25% against measured oxides. That one was 1.6 to 1.8 times too high for five of nine films with much La or Zr, and only 0.4 to 0.6 of the four highest measured constants, those of Nb₂O₅, SrTa₂O₆, LaLuO₃ and a bismuth borate.", "electronic_dielectric_constant": 4.12, "static_dielectric_constant": 21.2, "mean_born_charges_e": {"Ga": 3.31, "O": -2.26, "Si": 3.88, "Ti": 4.72}}, "run_times": ["r²SCAN+rVV10 relaxation, perturbation theory with a field and Allen–Feldman sums in our DFT code (102 atoms): 560 s on 16 vCPUs (AMD EPYC)."]}